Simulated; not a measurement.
{"subject": "GaN with Sb on 6.25% of the N sites (2.7×10²¹ cm⁻³)", "series": ["Dopants on 6.25% of the N sites of GaN (2.7×10²¹ cm⁻³)", "Sb on N in GaN"], "host": {"name": "GaN", "space_group": "P6_3mc", "conventional_vectors_ang": {"a": [1.592, 2.757, 0.0], "b": [1.592, -2.757, 0.0], "c": [0.0, 0.0, -5.184]}, "about": "Its lattice was relaxed beforehand in our DFT code, with r²SCAN.", "conduction_edge_at": "Γ", "valence_edge_at": "Γ"}, "cell": {"about": "One neutral dopant in a periodic cell with the undoped lattice, so the dopants form an ordered array, all of them substitutional, with no pairs, clusters or compensating defects. It doesn't show whether so much can be dissolved, or how much of it would be active in a real sample. In particular, one neutral dopant can't form a negative DX centre by taking another's electron.", "formula": "Ga16N15Sb", "nearest_dopants_apart_ang": 6.4, "vectors_ang": [[3.184, -5.515, 0.0], [-3.184, -5.515, 0.0], [0.0, 0.0, -10.369]]}, "structure": {"method": "r²SCAN in VASP 6.6.1 (our patched build), on a k-mesh of 4×4×4, shifted off Γ, with our own optimiser. PBEsol first relaxed 6 starts with no symmetry in a cell of 72 atoms: the dopant on its site, with its neighbours moved out or in, with a bond broken in either of two ways, and shaken. r²SCAN then relaxed the lowest few there, each with the symmetry that it nearly had, and the best once more with no symmetry and a bond stretched. The lowest, and up to three others that might be lower at this concentration, were then relaxed in this cell. A form with less symmetry is taken only if it's lower by about 0.03 eV. In r²SCAN, a dopant whose valence differs from the replaced atom's began with a moment, and unless one is given lost it, or was lower without it. A hybrid's own relaxation, which wasn't run, might trap a carrier that this leaves free.", "site": "N site, beside 4 Ga", "point_group": "3m", "keeps_the_site's_symmetry": true, "dopant's_move_ang": 0.2, "bonds_ang": ["Ga 2.300", "Ga 2.300", "Ga 2.300", "Ga 2.338"], "the_replaced_atom's_bonds_ang": ["Ga 1.946", "Ga 1.946", "Ga 1.946", "Ga 1.954"], "atoms_near_the_dopant_ang": ["Sb 0.000 0.000 0.000", "Ga 0.000 2.060 1.022", "Ga -1.784 -1.030 1.022", "Ga 1.784 -1.030 1.022", "Ga 0.000 0.000 -2.338", "N 0.000 1.920 -2.534", "N -1.662 -0.960 -2.534", "N 1.663 -0.960 -2.534"]}, "lattice_strain": {"method": "r²SCAN in VASP 6.6.1 (our patched build): the doped cell's stress, less the undoped cell's and corrected for the plane waves' cutoff and the forces left on its atoms, over the host's stiffness. This is the strain that would free the cell, to first order, averaged over the dopant's orientations. It includes the free carriers' own effect. The bands below are at the undoped lattice, and the gap's further change is the undoped host's under this strain, in r²SCAN.", "known_error": "Against measured lattices, for 17 dopants in Si, Ge, diamond, GaAs, GaSb and two oxides, the median error in the strain over the dopants' density was 0.25 Å³, or 9%, with every sign right, which passed our check. In those oxides, Nb's in SrTiO₃ was 1% too large, and Sn's in In₂O₃ 37% too small. It has no layered host.", "mean_linear_strain_percent": 2.348, "by_axis_percent": {"across c": 2.219, "along c": 2.607}, "linear_strain_over_the_dopants'_density_ang3": 8.55, "gap's_further_change_eV": -0.5}, "bands": {"method": "Each method is a self-consistent run in VASP 6.6.1 (our patched build) on the structure above, with a Gaussian smearing of 0.08 eV and no spin–orbit coupling. Our own script unfolds its orbitals by projecting them on the host's Bloch states. A doped cell's band edge is where most of the weight of the host's edge state has gone, so the dopant's own states may lie in the gap beyond it. Where the dopant splits degenerate states, an edge or valley is the mean of those that fold onto one k-point of the cell. Changes are from the same cell with no dopant, and an edge's own shift is against the mean potential at the cores of the host's atoms beyond the dopant's neighbours. A share on an atom is that of the weight within all the atoms' spheres. Carriers count as free where over half of their orbital (or 35%, if that gives a whole number of them) lies on the host's few states nearest the edge, or nearly all on its nearest dozen, and the edge itself holds some. Two filled orbitals that share one such state evenly count as one. The plane waves reach 430 eV, with the PAW files Ga_d_GW, N_GW and Sb_GW. Levels are from the doped cell's valence edge, and their ranges are over the k-points that were run. The dopant's own are the states with over a quarter of their weight on it, within the energies that were looked at. For these levels, an edge that isn't well defined is taken as the undoped cell's, aligned by the potential at the cores, or, in a cell with no free carriers or partly filled band, as its lowest empty level, if that is higher.", "known_error": "For 11 isovalent dopants in tetrahedral hosts and In₂O₃, HSE06's change of gap, with the lattice free, always had the measured sign, and a median error of 0.02 eV, or 18% (15 to 34% in the meta-GGAs). It missed our check on the differences between one host's dopants. In our tests on F in ZnO and Al in Si, a cutoff of 620 eV with finer grids moved the meta-GGAs' change of gap, Fermi level and mass by at most 1%. For Al in 54 atoms of Si, a finer k-mesh moved HSE06's by 3%, 1% and under 1%. The array's shape matters. For 147 dopants in two shapes of cell, scaled to one concentration, r²SCAN's change of gap differed by a median of 0.012 eV (28% of it), and for one in ten by over 0.04 eV, or more than its own size. ", "HSE06, a screened hybrid": {"k_mesh": "3×3×3, through Γ", "spin": "It was run without spin.", "outcome": "It gives no free carriers.", "undoped_gap_eV": 3.199, "conduction_edge": {"shift_eV": -0.111, "weight_kept_percent": 77, "on_the_dopant_percent": 0.8}, "valence_edge": {"note": "It isn't well defined, since the dopant spreads its weight over levels that lie well apart.", "split_between": [{"shift_eV": -0.22, "weight_percent": 65}, {"shift_eV": 2.306, "weight_percent": 17}]}, "gap_between_the_cell's_filled_and_empty_bands_at_the_k_points_run_eV": 0.782, "conduction_band_at_the_level_that_one_electron_for_each_dopant_would_reach": {"slope_over_the_undoped_band's": 0.95, "with_only_the_seven_nearest_put_down_to_the_array": 0.83, "with_the_array's_own_slowing": 0.71, "weight_kept_percent": 52, "on_the_dopant_percent": 0.7, "mostly_in_its_shell": "d", "on_the_replaced_atom_when_undoped_percent": 4.1}, "impurity_bands_in_the_gap": [{"range_at_its_few_k_points_eV": [-0.02, 0.63], "on_the_dopant_percent": 39, "on_its_neighbours_percent": 26, "can_hold_electrons": 2}, {"range_at_its_few_k_points_eV": [0.74, 2.31], "on_the_dopant_percent": 42, "on_its_neighbours_percent": 20, "can_hold_electrons": 2}, {"range_at_its_few_k_points_eV": [0.83, 2.31], "on_the_dopant_percent": 43, "on_its_neighbours_percent": 22, "can_hold_electrons": 2}], "dopant's_own_levels": [{"shell": "p", "range_at_its_few_k_points_eV": [-0.02, 0.29], "on_the_dopant_percent": 40}, {"shell": "p", "range_at_its_few_k_points_eV": [0.63, 0.86], "on_the_dopant_percent": 41}, {"shell": "p", "range_at_its_few_k_points_eV": [1.82, 1.84], "on_the_dopant_percent": 44}], "energies_looked_at_eV": [-1.3, 6.6], "notes": ["Its k-mesh is too coarse to give a wide band's mean level or filling, and may part one such band into several entries."]}, "r²SCAN, a meta-GGA": {"k_mesh": "6×6×6, shifted off Γ", "spin": "It was run without spin.", "outcome": "It gives no free carriers.", "undoped_gap_eV": 2.327, "conduction_edge": {"shift_eV": -0.074, "weight_kept_percent": 78, "on_the_dopant_percent": 0.9}, "valence_edge": {"note": "It isn't well defined, since the dopant spreads its weight over levels that lie well apart.", "split_between": [{"shift_eV": -0.208, "weight_percent": 65}, {"shift_eV": 2.125, "weight_percent": 18}]}, "gap_between_the_cell's_filled_and_empty_bands_at_the_k_points_run_eV": 0.128, "conduction_band_at_the_level_that_one_electron_for_each_dopant_would_reach": {"slope_over_the_undoped_band's": 0.95, "with_only_the_seven_nearest_put_down_to_the_array": 0.85, "with_the_array's_own_slowing": 0.74, "weight_kept_percent": 56, "on_the_dopant_percent": 0.7, "mostly_in_its_shell": "d", "on_the_replaced_atom_when_undoped_percent": 4.1}, "impurity_bands_in_the_gap": [{"mean_eV": 0.07, "range_eV": [-0.58, 0.53], "filled_percent": 100, "on_the_dopant_percent": 34, "on_its_neighbours_percent": 23, "can_hold_electrons": 2}, {"mean_eV": 0.85, "range_eV": [0.56, 2.13], "filled_percent": 100, "on_the_dopant_percent": 39, "on_its_neighbours_percent": 20, "can_hold_electrons": 2}, {"mean_eV": 1.49, "range_eV": [0.67, 2.13], "filled_percent": 100, "on_the_dopant_percent": 42, "on_its_neighbours_percent": 23, "can_hold_electrons": 2}], "dopant's_own_levels": [{"shell": "p", "lies": "in the gap", "mean_eV": 0.37, "range_eV": [-0.61, 0.85], "filled_percent": 100, "on_the_dopant_percent": 37}], "energies_looked_at_eV": [-1.4, 5.8]}, "TASK, a meta-GGA made for band gaps": {"k_mesh": "6×6×6, shifted off Γ", "spin": "It was run without spin.", "outcome": "It gives no free carriers.", "undoped_gap_eV": 2.987, "conduction_edge": {"shift_eV": -0.145, "weight_kept_percent": 76, "on_the_dopant_percent": 0.7}, "valence_edge": {"note": "It isn't well defined, since the dopant spreads its weight over levels that lie well apart.", "split_between": [{"shift_eV": -0.205, "weight_percent": 64}, {"shift_eV": 2.253, "weight_percent": 18}]}, "gap_between_the_cell's_filled_and_empty_bands_at_the_k_points_run_eV": 0.588, "conduction_band_at_the_level_that_one_electron_for_each_dopant_would_reach": {"slope_over_the_undoped_band's": 0.93, "with_only_the_seven_nearest_put_down_to_the_array": 0.82, "with_the_array's_own_slowing": 0.69, "weight_kept_percent": 51, "on_the_dopant_percent": 0.6, "mostly_in_its_shell": "d", "on_the_replaced_atom_when_undoped_percent": 4.0}, "impurity_bands_in_the_gap": [{"mean_eV": 0.12, "range_eV": [-0.59, 0.58], "filled_percent": 100, "on_the_dopant_percent": 34, "on_its_neighbours_percent": 22, "can_hold_electrons": 2}, {"mean_eV": 0.93, "range_eV": [0.62, 2.25], "filled_percent": 100, "on_the_dopant_percent": 39, "on_its_neighbours_percent": 20, "can_hold_electrons": 2}, {"mean_eV": 1.59, "range_eV": [0.73, 2.25], "filled_percent": 100, "on_the_dopant_percent": 42, "on_its_neighbours_percent": 22, "can_hold_electrons": 2}], "dopant's_own_levels": [{"shell": "p", "lies": "in the gap", "mean_eV": 0.42, "range_eV": [-0.59, 0.93], "filled_percent": 100, "on_the_dopant_percent": 37}], "energies_looked_at_eV": [-1.4, 6.3]}, "LAK, a meta-GGA made for gaps and bonding": {"k_mesh": "6×6×6, shifted off Γ", "spin": "It was run without spin.", "outcome": "It gives no free carriers.", "undoped_gap_eV": 2.704, "conduction_edge": {"shift_eV": -0.103, "weight_kept_percent": 77, "on_the_dopant_percent": 0.8}, "valence_edge": {"note": "It isn't well defined, since the dopant spreads its weight over levels that lie well apart.", "split_between": [{"shift_eV": -0.205, "weight_percent": 65}, {"shift_eV": 2.191, "weight_percent": 18}]}, "gap_between_the_cell's_filled_and_empty_bands_at_the_k_points_run_eV": 0.41, "conduction_band_at_the_level_that_one_electron_for_each_dopant_would_reach": {"slope_over_the_undoped_band's": 0.94, "with_only_the_seven_nearest_put_down_to_the_array": 0.84, "with_the_array's_own_slowing": 0.72, "weight_kept_percent": 54, "on_the_dopant_percent": 0.7, "mostly_in_its_shell": "d", "on_the_replaced_atom_when_undoped_percent": 4.0}, "impurity_bands_in_the_gap": [{"mean_eV": 0.15, "range_eV": [-0.52, 0.58], "filled_percent": 100, "on_the_dopant_percent": 36, "on_its_neighbours_percent": 24, "can_hold_electrons": 2}, {"mean_eV": 0.92, "range_eV": [0.63, 2.19], "filled_percent": 100, "on_the_dopant_percent": 40, "on_its_neighbours_percent": 20, "can_hold_electrons": 2}, {"mean_eV": 1.56, "range_eV": [0.75, 2.19], "filled_percent": 100, "on_the_dopant_percent": 42, "on_its_neighbours_percent": 23, "can_hold_electrons": 2}], "dopant's_own_levels": [{"shell": "p", "lies": "in the gap", "mean_eV": 0.43, "range_eV": [-0.52, 0.93], "filled_percent": 100, "on_the_dopant_percent": 38}], "energies_looked_at_eV": [-1.4, 6.1]}, "agreement": "The methods agree on the number of free carriers."}, "run_times": ["PBEsol relaxation of a doped cell in VASP, 6 runs (72 atoms): 280 to 503 s each on 8 vCPUs (AMD EPYC).", "r²SCAN relaxation of a doped cell in VASP, 2 runs (72 atoms): 1,277 to 3,191 s each on 32 vCPUs (AMD EPYC).", "r²SCAN relaxation of a doped cell in VASP (32 atoms): 685 s on 16 vCPUs (AMD EPYC).", "r²SCAN stress of the doped cell in VASP (32 atoms): 716 s on 16 vCPUs (Intel Xeon).", "r²SCAN stress of the undoped cell in VASP (32 atoms): 796 s on 16 vCPUs (AMD EPYC).", "r²SCAN bands of the doped cell in VASP (32 atoms): 426 s on 16 vCPUs (AMD EPYC).", "r²SCAN bands of the undoped cell in VASP (32 atoms): 345 s on 16 vCPUs (AMD EPYC).", "TASK bands of the doped cell in VASP (32 atoms): 867 s on 16 vCPUs (AMD EPYC).", "TASK bands of the undoped cell in VASP (32 atoms): 553 s on 16 vCPUs (AMD EPYC).", "LAK bands of the doped cell in VASP (32 atoms): 567 s on 16 vCPUs (AMD EPYC).", "LAK bands of the undoped cell in VASP (32 atoms): 384 s on 16 vCPUs (AMD EPYC).", "HSE06 bands of the doped cell in VASP (32 atoms): 3,907 s on 32 vCPUs (AMD EPYC).", "HSE06 bands of the undoped cell in VASP (32 atoms): 2,737 s on 32 vCPUs (AMD EPYC)."]}